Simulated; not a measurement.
{"formula": "Nd3B2N4", "space_group": "Immm", "property": "Bader charges", "method": {"name": "r²SCAN, with Bader's analysis of the density", "program": "our DFT code", "known_error": "In our tests on ten compounds of lanthanides with 4f in the core, our DFT code's charge on the lanthanide was 0.03 to 0.08 e higher than VASP's, and no other element's differed by more."}, "notes": ["A Bader charge is not an oxidation state: in a salt it's usually smaller, and in an alloy it also counts how the atoms share the space.", "Our own script averages the atoms' charges, and gives any maximum of the density on a bond between two like atoms of a non-metal or metalloid to those atoms.", "Electrons between the atoms, as in an electride, count as an atom's unless the density has a maximum there.", "The remaining notes are on the crystal's structure and ground state.", "Nd is calculated as trivalent, with its 4f electrons held in the core, so their moment and levels are left out. Its PAW file is pslibrary's, regenerated with an added f projector that was set by agreement with VASP."], "structure": {"cell": {"a": 3.543, "b": 6.297, "c": 10.836}, "sites": [["Nd", "2a", 0, 0, 0], ["Nd", "4j", 0.5, 0, 0.2982], ["B", "4h", 0, 0.1428, 0.5], ["N", "8l", 0, 0.2559, 0.3813]], "relaxed_in": "r²SCAN", "starting_structure": "a calculated one from the Materials Project"}, "values": {"mean_charges_e": {"Nd": 1.88, "B": 1.28, "N": -2.05}, "mean_basin_volumes_Å3": {"Nd": 17.3, "B": 5.3, "N": 14.6}}, "ground_state": {"method": "r²SCAN", "program": "our DFT code", "energy_above_hull_meV_per_atom": 0, "magnetic_order_without_4f_moments": "none"}, "run_times": {"this_property": ["Our DFT code, r²SCAN single point with Bader charges (9 atoms, 768 k-points): 26 s on 4 vCPUs (AMD EPYC)."]}}